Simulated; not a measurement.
{"material": "Zr₂Cu on O-terminated diamond(110)", "family": "contacts to diamond", "design": {"semiconductor": "diamond", "face": "(110)", "contact": "Zr2Cu", "termination": "O"}, "name": "Zr₂Cu on O-terminated diamond(110)", "semiconductor": "diamond", "semiconductor_face": "(110)", "contact": "Zr2Cu", "contact_structure": "relaxed from COD 1524981", "contact_space_group": "I4/mmm", "spin": "none, so any magnetic order is left out", "terminating_element": "O", "segregated_element": null, "method": "Periodic cells of alternating semiconductor and contact, each with two interfaces and its own orientation of the contact, which takes the strain. The learned potential PET-MAD chose each cell's endings and arrangement. Our DFT code then relaxed all but the semiconductor's middle in r²SCAN (PAW, 480 eV). A barrier joins r²SCAN's Fermi level to the bulk's HSE06 band edges through the electrostatic potential in that middle, with spin–orbit coupling in the valence edge. It and the interface energy are means of the cell's two interfaces. The interface energy is against the bulk semiconductor and the strained contact, whose strain energy is the learned potential's, at the chemical potentials given, which are in the middle of any range that is left free, and against the pure element for any added atoms. That with no reservoir has each cell at the potentials that favour it least, of those that the two crystals allow. A relaxation has settled once its forces are under 0.12 eV/Å and the next step promises under 0.03 eV, or once they are under 0.35 eV/Å and two steps have gained under 0.03 eV.", "check_against_measurements": {"summary": "This method failed its comparison with measurements on such contacts. Against published hole barriers of 38 contacts on bare or terminated diamond, it was 0.62 eV off (root mean square), and 0.31 eV too high on average. The difference between two contacts or terminations was 0.66 eV off, which ties with the 0.67 eV of predicting none. Compounds and interface energies are unchecked. That comparison came before terminated faces were made to keep their order, and a rerun of most of those cases was no better. The calculated gap is 5.30 eV, against a measured 5.47 (as quoted by Baumann and Nemanich, Journal of Applied Physics 83, 2072, 1998). So these values are this method's, and aren't known to be a real contact's.", "properties": {}}, "notes": ["with one cell, the barrier is that of the arrangement found, and another search could give a different one", "the interface energy includes the added atoms' binding, against their own gas or crystal, so it can be negative", "every interface is clean and at 0 K; the search lets the outer 3 to 4 Å of each crystal mix, which for a reactive metal can take up most or all of the contact, as that may be only 11 Å thick", "the search is short and can miss the lowest arrangement, and the barriers have no image lowering or band bending", "the k-mesh is shifted to leave out the zone's centre, so states at a band's very edge aren't sampled; a negative barrier means that the Fermi level lies in the band, and its size is rough", "VASP supplied the band edges' small steps from the k-mesh to the true extrema, and the spin–orbit shift", "each face has one terminating atom for each of its outer atoms, and the search favoured arrangements that keep that layer on it under the contact"], "electron_barrier_eV": 2.86, "hole_barrier_eV": 2.44, "hse06_band_gap_eV": 5.3, "interface_energy_J_per_m2": -3.27, "interface_energy_with_no_reservoir_J_per_m2": -3.27, "values_are": "means over the cells", "cells_without_a_result": 0, "barrier_standard_error_eV": 0.52, "barrier_standard_error_is": "from the 0.52 eV by which such a contact's cells usually scatter", "chemical_potentials_against_the_elements_eV": {"C": 0.0, "Zr": -0.1, "Cu": -0.2}, "cells": [{"contact_face": "(001)", "contact_strains_percent": [5.0, -1.0], "area_angstrom2": 53.8, "formula": "C168Cu15O24Zr30", "electron_barrier_eV": 2.86, "hole_barrier_eV": 2.44, "interface_energy_J_per_m2": -3.27, "k_mesh": [4, 4, 1], "largest_force_eV_per_angstrom": 0.342, "relaxation_settled": true, "thickest_mixed_layer_angstrom": 0.0, "contact_atoms": 45, "contact_atoms_over_3.6_angstrom_from_the_semiconductors": 35, "structure_from_the_learned_potential": {"lattice_angstrom": [[0.0, 7.121, 0.0], [-7.553, 0.0, 0.0], [3.769, 1.784, 35.96]], "species": ["Cu", "Cu", "Cu", "Cu", "Cu", "Zr", "Zr", "Zr", "Zr", "Zr", "O", "O", "O", "O", "O", "O", "O", "O", "O", "O", "O", "O", "C", "C", "C", "C", "C", "C", "C", "C", "C", "C", "C", "C", "C", "C", "C", "C", "C", "C", "C", "C", "C", "C", "C", "C", "C", "C", "C", "C", "C", "C", "C", "C", "C", "C", "C", "C", "C", "C", "C", "C", "C", "C", "C", "C", "C", "C", "C", "C", "C", "C", "C", "C", "C", "C", "C", "C", "C", "C", "C", "C", "C", "C", "C", "C", "C", "C", "C", "C", "C", "C", "C", "C", "C", "C", "C", "C", "C", "C", "C", "C", "C", "C", "C", "C", "C", "C", "C", "C", "C", "C", "C", "C", "C", "C", "C", "C", "C", "C", "C", "C", "C", "C", "C", "C", "C", "C", "C", "C", "C", "C", "C", "C", "C", "C", "C", "C", "C", "C", "C", "C", "C", "C", "C", "C", "C", "C", "C", "C", "C", "C", "C", "C", "C", "C", "C", "C", "C", "C", "C", "C", "C", "C", "C", "C", "C", "C", "C", "C", "C", "C", "C", "C", "C", "C", "C", "C", "C", "C", "C", "C", "C", "C", "C", "C", "C", "C", "C", "C", "O", "O", "O", "O", "O", "O", "O", "O", "O", "O", "O", "O", "Zr", "Zr", "Zr", "Zr", "Zr", "Cu", "Cu", "Cu", "Cu", "Cu", "Zr", "Zr", "Zr", "Zr", "Zr", "Zr", "Zr", "Zr", "Zr", "Zr", "Cu", "Cu", "Cu", "Cu", "Cu", "Zr", "Zr", "Zr", "Zr", "Zr", "Zr", "Zr", "Zr", "Zr", "Zr"], "cartesian_positions_angstrom": [[-0.503, 6.516, -12.69], [-1.868, 2.237, -12.689], [-3.197, 5.04, -12.683], [-6.283, 3.526, -12.634], [-5.011, 0.913, -12.628], [-7.377, 1.44, -10.911], [-3.923, 2.996, -10.906], [-2.792, 0.147, -10.861], [-0.928, 4.298, -10.834], [-5.64, 5.784, -10.831], [-7.242, 6.914, -9.68], [-4.085, 4.644, -9.685], [-1.416, 1.178, -9.621], [-2.348, 3.265, -9.611], [-3.66, 1.414, -9.442], [-0.111, 3.013, -9.418], [-6.415, 4.846, -9.389], [-4.943, 6.697, -9.35], [-5.318, 2.837, -9.258], [-5.999, 1.605, -9.257], [-2.73, 6.377, -9.192], [-1.073, 5.185, -9.175], [-1.253, 0.811, -8.27], [-7.453, 0.078, -8.276], [-3.87, 4.373, -8.28], [-2.524, 3.633, -8.268], [-3.727, 0.92, -8.123], [-6.359, 4.401, -8.115], [-0.047, 3.525, -8.111], [-2.516, 7.096, -8.078], [-4.967, 0.05, -8.104], [-1.263, 4.464, -8.065], [-5.126, 3.543, -8.037], [-6.198, 0.903, -8.036], [-1.266, 1.772, -6.987], [-2.512, 2.67, -6.988], [-7.53, 6.233, -6.973], [-3.803, 5.332, -6.973], [-3.762, 1.818, -6.926], [-6.305, 5.354, -6.934], [-0.014, 2.621, -6.924], [-5.024, 6.217, -6.936], [-2.527, 6.203, -6.889], [-1.251, 5.36, -6.883], [-5.043, 2.661, -6.854], [-6.286, 1.788, -6.861], [-2.507, 3.564, -5.695], [-1.273, 0.881, -5.695], [-7.556, 0.006, -5.691], [-3.774, 4.439, -5.689], [-0.009, 3.557, -5.666], [-3.772, 0.896, -5.658], [-6.299, 4.45, -5.66], [-2.528, 7.115, -5.651], [-5.03, -0.007, -5.662], [-1.258, 4.46, -5.646], [-5.034, 3.57, -5.638], [-6.294, 0.883, -5.638], [-2.518, 2.669, -4.424], [-1.26, 1.778, -4.418], [-3.771, 5.339, -4.414], [-0.003, 6.229, -4.412], [-0.007, 2.672, -4.403], [-6.302, 5.339, -4.406], [-5.034, 6.225, -4.407], [-2.517, 6.231, -4.398], [-1.259, 5.337, -4.394], [-3.78, 1.79, -4.406], [-6.298, 1.779, -4.392], [-5.041, 2.677, -4.394], [0.0, 0.0, -3.147], [-1.259, 4.451, -3.147], [0.0, 3.561, -3.147], [-1.259, 0.89, -3.147], [-5.036, 0.0, -3.147], [-6.294, 4.451, -3.147], [-5.036, 3.561, -3.147], [-6.294, 0.89, -3.147], [-2.518, 0.0, -3.147], [-3.777, 4.451, -3.147], [-2.518, 3.561, -3.147], [-3.777, 0.89, -3.147], [-6.294, 1.78, -1.888], [0.0, 6.231, -1.888], [-6.294, 5.341, -1.888], [0.0, 2.67, -1.888], [-3.777, 1.78, -1.888], [-5.036, 6.231, -1.888], [-3.777, 5.341, -1.888], [-5.036, 2.67, -1.888], [-1.259, 1.78, -1.888], [-2.518, 6.231, -1.888], [-1.259, 5.341, -1.888], [-2.518, 2.67, -1.888], [-5.036, 3.561, -0.629], [-6.294, 0.89, -0.629], [-5.036, 0.0, -0.629], [-6.294, 4.451, -0.629], [-2.518, 3.561, -0.629], [-3.777, 0.89, -0.629], [-2.518, 0.0, -0.629], [-3.777, 4.451, -0.629], [0.0, 3.561, -0.629], [-1.259, 0.89, -0.629], [0.0, 0.0, -0.629], [-1.259, 4.451, -0.629], [-3.777, 5.341, 0.629], [-5.036, 2.67, 0.629], [-3.777, 1.78, 0.629], [-5.036, 6.231, 0.629], [-1.259, 5.341, 0.629], [-2.518, 2.67, 0.629], [-1.259, 1.78, 0.629], [-2.518, 6.231, 0.629], [-6.294, 5.341, 0.629], [-7.553, 2.67, 0.629], [-6.294, 1.78, 0.629], [-7.553, 6.231, 0.629], [-2.518, 0.0, 1.888], [-3.777, 4.451, 1.888], [-2.518, 3.561, 1.888], [-3.777, 0.89, 1.888], [0.0, 0.0, 1.888], [-1.259, 4.451, 1.888], [0.0, 3.561, 1.888], [-1.259, 0.89, 1.888], [-5.036, 0.0, 1.888], [-6.294, 4.451, 1.888], [-5.036, 3.561, 1.888], [-6.294, 0.89, 1.888], [-1.259, 1.78, 3.147], [-2.518, 6.231, 3.147], [-1.259, 5.341, 3.147], [-2.518, 2.67, 3.147], [-6.294, 1.78, 3.147], [-7.553, 6.231, 3.147], [-6.294, 5.341, 3.147], [-7.553, 2.67, 3.147], [-3.777, 1.78, 3.147], [-5.036, 6.231, 3.147], [-3.777, 5.341, 3.147], [-5.036, 2.67, 3.147], [-1.251, 4.454, 4.393], [-2.513, 3.558, 4.393], [-5.037, -0.001, 4.392], [-1.256, 0.895, 4.405], [-6.298, 0.892, 4.398], [-3.77, 4.451, 4.404], [0.005, 3.561, 4.407], [-3.779, 0.886, 4.413], [-6.29, 4.447, 4.418], [-7.556, 0.004, 4.411], [-2.517, 7.126, 4.407], [-5.028, 3.564, 4.416], [-2.515, 2.668, 5.641], [-1.254, 5.353, 5.638], [-5.027, 6.239, 5.642], [-6.294, 1.775, 5.65], [-1.253, 1.782, 5.66], [-3.779, 5.344, 5.656], [0.012, 2.672, 5.663], [-2.518, 6.235, 5.66], [-3.772, 1.788, 5.688], [-5.039, 2.663, 5.688], [-6.285, 5.352, 5.688], [0.003, 6.231, 5.687], [-2.508, 3.575, 6.856], [-1.264, 4.444, 6.852], [-5.021, 0.018, 6.88], [-6.291, 0.87, 6.885], [-3.789, 4.41, 6.91], [-7.535, 3.602, 6.924], [-1.241, 0.875, 6.923], [-2.521, 0.019, 6.928], [-0.011, 0.004, 6.97], [-5.038, 3.556, 6.979], [-3.746, 0.888, 6.968], [-6.282, 4.454, 6.98], [-2.428, 2.686, 8.024], [-1.347, 5.323, 8.032], [-5.038, 6.244, 8.061], [-6.286, 1.762, 8.072], [-1.193, 1.836, 8.092], [-3.819, 5.308, 8.104], [-7.499, 2.699, 8.12], [-2.577, 6.18, 8.104], [-6.301, 5.416, 8.252], [-5.02, 2.592, 8.262], [-3.676, 1.851, 8.273], [-0.094, 6.151, 8.27], [-4.827, 6.972, 9.167], [-6.491, 1.048, 9.188], [-2.221, 3.39, 9.243], [-1.539, 4.617, 9.25], [-1.157, 1.352, 9.336], [-2.631, 6.632, 9.375], [-3.887, 4.801, 9.418], [-7.437, 3.195, 9.442], [-6.129, 5.055, 9.599], [-5.188, 2.962, 9.61], [-3.465, 1.572, 9.682], [-0.305, 6.43, 9.679], [-1.865, 0.452, 10.817], [-4.719, 6.085, 10.829], [-6.553, 1.933, 10.857], [-0.153, 4.772, 10.898], [-3.596, 3.24, 10.9], [-1.241, 2.689, 12.614], [-2.516, 5.32, 12.618], [-6.981, 6.821, 12.678], [-5.651, 4.019, 12.679], [-4.288, 1.18, 12.681], [-0.346, 4.718, 14.263], [-6.452, 1.886, 14.236], [-4.83, 6.12, 14.24], [-3.395, 3.285, 14.268], [-1.862, 0.442, 14.187], [-2.605, 5.438, 16.329], [-1.129, 2.569, 16.33], [-7.146, 6.86, 16.311], [-5.645, 4.003, 16.327], [-4.14, 1.146, 16.312], [-4.884, 6.143, 17.978], [-3.398, 3.29, 17.977], [-1.866, 0.446, 17.972], [-0.346, 4.728, 17.977], [-6.41, 1.871, 17.975], [-2.602, 5.439, 19.63], [-1.131, 2.567, 19.632], [-7.148, 6.864, 19.649], [-5.647, 4.002, 19.63], [-4.138, 1.146, 19.647], [-4.829, 6.122, 21.717], [-3.4, 3.285, 21.691], [-1.863, 0.443, 21.785], [-0.342, 4.724, 21.696], [-6.454, 1.889, 21.729]]}, "structure_relaxed_in_r2scan": {"lattice_angstrom": [[0.0, 7.121, 0.0], [-7.553, 0.0, 0.0], [3.775, 1.785, 36.14]], "species": ["Cu", "Cu", "Cu", "Cu", "Cu", "Zr", "Zr", "Zr", "Zr", "Zr", "O", "O", "O", "O", "O", "O", "O", "O", "O", "O", "O", "O", "C", "C", "C", "C", "C", "C", "C", "C", "C", "C", "C", "C", "C", "C", "C", "C", "C", "C", "C", "C", "C", "C", "C", "C", "C", "C", "C", "C", "C", "C", "C", "C", "C", "C", "C", "C", "C", "C", "C", "C", "C", "C", "C", "C", "C", "C", "C", "C", "C", "C", "C", "C", "C", "C", "C", "C", "C", "C", "C", "C", "C", "C", "C", "C", "C", "C", "C", "C", "C", "C", "C", "C", "C", "C", "C", "C", "C", "C", "C", "C", "C", "C", "C", "C", "C", "C", "C", "C", "C", "C", "C", "C", "C", "C", "C", "C", "C", "C", "C", "C", "C", "C", "C", "C", "C", "C", "C", "C", "C", "C", "C", "C", "C", "C", "C", "C", "C", "C", "C", "C", "C", "C", "C", "C", "C", "C", "C", "C", "C", "C", "C", "C", "C", "C", "C", "C", "C", "C", "C", "C", "C", "C", "C", "C", "C", "C", "C", "C", "C", "C", "C", "C", "C", "C", "C", "C", "C", "C", "C", "C", "C", "C", "C", "C", "C", "C", "C", "C", "O", "O", "O", "O", "O", "O", "O", "O", "O", "O", "O", "O", "Zr", "Zr", "Zr", "Zr", "Zr", "Cu", "Cu", "Cu", "Cu", "Cu", "Zr", "Zr", "Zr", "Zr", "Zr", "Zr", "Zr", "Zr", "Zr", "Zr", "Cu", "Cu", "Cu", "Cu", "Cu", "Zr", "Zr", "Zr", "Zr", "Zr", "Zr", "Zr", "Zr", "Zr", "Zr"], "cartesian_positions_angstrom": [[-0.476, 6.519, -12.72], [-1.889, 2.231, -12.668], [-3.254, 5.013, -12.723], [-6.263, 3.502, -12.615], [-5.045, 0.933, -12.617], [-7.429, 1.44, -10.907], [-3.89, 2.99, -10.9], [-2.83, 0.128, -10.87], [-0.92, 4.297, -10.865], [-5.657, 5.782, -10.841], [-7.249, 6.914, -9.67], [-4.078, 4.649, -9.677], [-1.418, 1.165, -9.585], [-2.355, 3.264, -9.579], [-3.664, 1.407, -9.424], [-0.116, 3.023, -9.408], [-6.405, 4.854, -9.375], [-4.934, 6.7, -9.358], [-5.316, 2.834, -9.264], [-6.002, 1.598, -9.266], [-2.722, 6.382, -9.168], [-1.059, 5.179, -9.173], [-1.245, 0.807, -8.258], [-7.448, 0.065, -8.279], [-3.876, 4.379, -8.283], [-2.525, 3.639, -8.26], [-3.73, 0.922, -8.123], [-6.356, 4.405, -8.113], [-0.049, 3.524, -8.116], [-2.516, 7.104, -8.073], [-4.978, 0.042, -8.108], [-1.26, 4.469, -8.069], [-5.123, 3.54, -8.045], [-6.207, 0.908, -8.04], [-1.267, 1.77, -6.982], [-2.512, 2.677, -6.985], [-7.538, 6.229, -6.972], [-3.792, 5.34, -6.973], [-3.76, 1.816, -6.92], [-6.306, 5.357, -6.929], [-0.018, 2.631, -6.915], [-5.022, 6.214, -6.928], [-2.521, 6.219, -6.878], [-1.257, 5.356, -6.878], [-5.043, 2.659, -6.858], [-6.29, 1.79, -6.858], [-2.51, 3.568, -5.694], [-1.257, 0.878, -5.693], [-7.543, 0.0, -5.69], [-3.779, 4.441, -5.694], [-0.002, 3.553, -5.658], [-3.774, 0.89, -5.664], [-6.298, 4.456, -5.661], [-2.521, 7.117, -5.644], [-5.031, -0.011, -5.66], [-1.251, 4.455, -5.648], [-5.038, 3.565, -5.643], [-6.289, 0.884, -5.642], [-2.521, 2.671, -4.422], [-1.264, 1.778, -4.421], [-3.769, 5.336, -4.417], [-0.004, 6.226, -4.412], [-0.003, 2.664, -4.401], [-6.295, 5.344, -4.406], [-5.028, 6.224, -4.404], [-2.517, 6.231, -4.396], [-1.261, 5.336, -4.398], [-3.778, 1.779, -4.409], [-6.293, 1.778, -4.396], [-5.034, 2.673, -4.394], [0.0, 0.0, -3.147], [-1.259, 4.451, -3.147], [0.0, 3.561, -3.147], [-1.259, 0.89, -3.147], [-5.036, 0.0, -3.147], [-6.294, 4.451, -3.147], [-5.036, 3.561, -3.147], [-6.294, 0.89, -3.147], [-2.518, 0.0, -3.147], [-3.777, 4.451, -3.147], [-2.518, 3.561, -3.147], [-3.777, 0.89, -3.147], [-6.294, 1.78, -1.888], [0.0, 6.231, -1.888], [-6.294, 5.341, -1.888], [0.0, 2.67, -1.888], [-3.777, 1.78, -1.888], [-5.036, 6.231, -1.888], [-3.777, 5.341, -1.888], [-5.036, 2.67, -1.888], [-1.259, 1.78, -1.888], [-2.518, 6.231, -1.888], [-1.259, 5.341, -1.888], [-2.518, 2.67, -1.888], [-5.036, 3.561, -0.629], [-6.294, 0.89, -0.629], [-5.036, 0.0, -0.629], [-6.294, 4.451, -0.629], [-2.518, 3.561, -0.629], [-3.777, 0.89, -0.629], [-2.518, 0.0, -0.629], [-3.777, 4.451, -0.629], [0.0, 3.561, -0.629], [-1.259, 0.89, -0.629], [0.0, 0.0, -0.629], [-1.259, 4.451, -0.629], [-3.777, 5.341, 0.629], [-5.036, 2.67, 0.629], [-3.777, 1.78, 0.629], [-5.036, 6.231, 0.629], [-1.259, 5.341, 0.629], [-2.518, 2.67, 0.629], [-1.259, 1.78, 0.629], [-2.518, 6.231, 0.629], [-6.294, 5.341, 0.629], [-7.553, 2.67, 0.629], [-6.294, 1.78, 0.629], [-7.553, 6.231, 0.629], [-2.518, 0.0, 1.888], [-3.777, 4.451, 1.888], [-2.518, 3.561, 1.888], [-3.777, 0.89, 1.888], [0.0, 0.0, 1.888], [-1.259, 4.451, 1.888], [0.0, 3.561, 1.888], [-1.259, 0.89, 1.888], [-5.036, 0.0, 1.888], [-6.294, 4.451, 1.888], [-5.036, 3.561, 1.888], [-6.294, 0.89, 1.888], [-1.259, 1.78, 3.147], [-2.518, 6.231, 3.147], [-1.259, 5.341, 3.147], [-2.518, 2.67, 3.147], [-6.294, 1.78, 3.147], [-7.553, 6.231, 3.147], [-6.294, 5.341, 3.147], [-7.553, 2.67, 3.147], [-3.777, 1.78, 3.147], [-5.036, 6.231, 3.147], [-3.777, 5.341, 3.147], [-5.036, 2.67, 3.147], [-1.256, 4.452, 4.394], [-2.519, 3.561, 4.395], [-5.032, 0.0, 4.396], [-1.253, 0.889, 4.407], [-6.292, 0.89, 4.396], [-3.775, 4.455, 4.409], [0.007, 3.568, 4.402], [-3.777, 0.891, 4.415], [-6.287, 4.455, 4.425], [-7.549, 0.003, 4.413], [-2.518, 7.127, 4.406], [-5.031, 3.562, 4.421], [-2.518, 2.664, 5.64], [-1.262, 5.347, 5.642], [-5.026, 6.242, 5.648], [-6.302, 1.774, 5.646], [-1.252, 1.781, 5.658], [-3.779, 5.342, 5.665], [0.007, 2.679, 5.656], [-2.521, 6.239, 5.66], [-3.781, 1.795, 5.686], [-5.049, 2.668, 5.696], [-6.287, 5.356, 5.696], [-0.006, 6.226, 5.688], [-2.509, 3.57, 6.855], [-1.263, 4.441, 6.856], [-5.024, 0.02, 6.882], [-6.295, 0.871, 6.877], [-3.788, 4.414, 6.917], [-7.537, 3.596, 6.919], [-1.247, 0.876, 6.922], [-2.526, 0.017, 6.928], [-0.017, 0.001, 6.97], [-5.041, 3.559, 6.988], [-3.751, 0.897, 6.964], [-6.289, 4.458, 6.982], [-2.43, 2.689, 8.037], [-1.343, 5.32, 8.042], [-5.036, 6.25, 8.072], [-6.291, 1.756, 8.071], [-1.199, 1.822, 8.108], [-3.823, 5.308, 8.117], [-7.501, 2.699, 8.121], [-2.575, 6.186, 8.112], [-6.301, 5.419, 8.256], [-5.026, 2.589, 8.259], [-3.675, 1.848, 8.28], [-0.098, 6.161, 8.28], [-4.829, 6.962, 9.173], [-6.498, 1.04, 9.169], [-2.231, 3.385, 9.262], [-1.541, 4.621, 9.263], [-1.151, 1.357, 9.36], [-2.627, 6.636, 9.373], [-3.894, 4.805, 9.409], [-7.436, 3.189, 9.421], [-6.129, 5.045, 9.576], [-5.198, 2.954, 9.583], [-3.473, 1.57, 9.67], [-0.299, 6.433, 9.674], [-1.882, 0.442, 10.841], [-4.697, 6.082, 10.867], [-6.609, 1.908, 10.87], [-0.11, 4.773, 10.896], [-3.655, 3.222, 10.903], [-1.27, 2.719, 12.615], [-2.488, 5.283, 12.613], [-7.03, 6.797, 12.718], [-5.665, 4.013, 12.668], [-4.258, 1.184, 12.716], [-0.379, 4.718, 14.318], [-6.455, 1.888, 14.249], [-4.845, 6.113, 14.255], [-3.376, 3.279, 14.318], [-1.871, 0.439, 14.192], [-2.616, 5.435, 16.4], [-1.133, 2.564, 16.399], [-7.158, 6.862, 16.361], [-5.652, 3.999, 16.384], [-4.145, 1.138, 16.362], [-4.93, 6.158, 18.06], [-3.402, 3.264, 18.059], [-1.874, 0.439, 18.06], [-0.347, 4.736, 18.061], [-6.374, 1.84, 18.058], [-2.616, 5.436, 19.727], [-1.133, 2.564, 19.728], [-7.156, 6.864, 19.766], [-5.652, 3.998, 19.74], [-4.146, 1.139, 19.764], [-4.847, 6.113, 21.874], [-3.377, 3.281, 21.81], [-1.87, 0.439, 21.939], [-0.378, 4.717, 21.809], [-6.451, 1.889, 21.882]]}}], "run_times": ["structure search with the learned potential PET-MAD, 3 runs (164 to 237 atoms): 1,241 to 1,817 s each on 16 vCPUs (AMD EPYC).", "r²SCAN relaxation in our DFT code (237 atoms): 324 s on 16 vCPUs (AMD EPYC).", "r²SCAN single point in our DFT code (237 atoms): 965 s on 16 vCPUs (AMD EPYC)."]}